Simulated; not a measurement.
{"formula": "Zn2TiF8", "space_group": "C2/m", "property": "relaxed structure and formation energy", "method": {"name": "r²SCAN", "program": "dft", "known_error": "On oxides and halides in our tests, it missed measured formation enthalpies by 0.07 eV per atom and volumes by 1% on average. Its competing phases and elements may have used any of our builds. Put on one zero, their energies agreed within 0.13 meV per atom in nine of ten, but about one magnetic run in fifty ended in another state."}, "notes": ["A learned potential took the relaxation's first steps, and DFT finished it. No distortion of lower symmetry was looked for, except any that an order of spins or orbitals brings, so the crystal may be unstable against one.", "The hull is built from a list of measured and predicted phases of these elements, in the same method. Most of those were relaxed by a learned potential and then loosely by DFT, which in a few left the potential's cell as it was.", "In our tests the cohesive energies of 22 transition metals missed by 0.4 eV per atom on average, and a compound carries its elements' errors in proportion.", "A label such as F1 counts that element's sites, in the structure's order.", "The formation energy is relative to hcp Zn, ω-Ti (lower in r²SCAN than its usual form) and F₂ molecules.", "Our list of phases has no other structure of this formula, so none was compared.", "The gap of a halide in r²SCAN is typically 25 to 35% too narrow, by our tests."], "values": {"formation_energy_eV_per_atom": -3.037, "energy_above_hull_meV_per_atom": 59, "cohesive_energy_eV_per_atom": 4.37, "band_gap_eV": 3.97, "gap_is_direct": false, "least_direct_gap_eV": 4.11, "density_g_per_cm3": 4.24, "volume_Å3_per_atom": 11.77, "magnetic_order": "none", "dimensions_of_bonding": 3, "is_polar": false, "nearest_neighbours_Å": {"Ti–F": 1.87, "Zn–F": 1.95}, "neighbours": {"Zn": "6 F at 1.95 to 2.17 Å [ZnF₆ octahedron, uneven bonds, angles 84 to 100°]", "Ti": "6 F (4 at 1.87 and 2 at 1.88 Å) [TiF₆ octahedron, angles 86 to 94°]", "F1": "1 Ti at 1.88 Å and 1 Zn at 1.95 Å (Ti–F–Zn 146°)", "F2": "3 Zn (1 at 2.01, 1 at 2.08 and 1 at 2.17 Å)", "F3": "1 Ti at 1.87 Å and 1 Zn at 2.04 Å (Ti–F–Zn 143°)"}, "shortest_distances_of_other_pairs_Å": {"Zn–Zn": 3.03, "Zn–Ti": 3.66}, "lowest_mixture_of_other_formulas": [{"formula": "ZnTiF6", "space_group": "R-3", "share_of_atoms": 0.727, "formation_energy_eV_per_atom": -3.285, "structure_is_from": "the Materials Project"}, {"formula": "ZnF2", "space_group": "P4_2/mnm", "share_of_atoms": 0.273, "formation_energy_eV_per_atom": -2.591, "structure_is_from": "the Materials Project"}], "energy_above_that_mixture_meV_per_atom": 59}, "structure": {"cell": {"a": 9.083, "b": 6.737, "c": 4.235, "beta": 92.5}, "sites": [["Zn", "4i", 0.3784, 0, 0.7343], ["Ti", "2a", 0, 0, 0], ["F", "4i", 0.164, 0, 0.7459], ["F", "4i", 0.4006, 0, 0.2475], ["F", "8j", 0.0971, 0.1995, 0.2355]], "relaxed_in": "r²SCAN", "before_relaxation": {"source": "a calculated one from the Alexandria database", "space_group": "C2/m", "cell": {"a": 9.212, "b": 6.855, "c": 4.337, "beta": 92.61}, "sites": [["Zn", "4i", 0.378, 0, 0.7329], ["Ti", "2a", 0, 0, 0], ["F", "4i", 0.1635, 0, 0.7475], ["F", "4i", 0.4019, 0, 0.2496], ["F", "8j", 0.097, 0.198, 0.2323]]}}, "notes_on_the_results": {"notes": ["Through its 6 F, Zn shares edges with 2 Zn, and corners with 2 Zn (Zn–F–Zn 169°) and 3 Ti. Through its 6 F, Ti shares corners with 6 Zn.", "No moments survive from a start with parallel spins.", "The band gap is indirect, from a point near k = (0.62, 0.02, 0.43) to Γ. The least direct gap lies at a point near k = (0.19, 0, −0.43). Here k is in the reciprocal axes of the conventional cell."]}, "run_times": {"relaxation_and_ground_state": ["The learned potential PET-MAD, first guess at the structure, which DFT may not use (11 atoms): 14 s on 4 vCPUs (AMD EPYC).", "r²SCAN single point, 2 runs (11 atoms): 13 s (80 k-points, spin-polarised) and 16 s (288 k-points) on 4 vCPUs (AMD EPYC).", "r²SCAN relaxation (11 atoms, 80 k-points, 5 steps): 16 s on 4 vCPUs (AMD EPYC).", "r²SCAN single point with band energies, 3 runs (11 atoms, 80 k-points): from 8 s (bands at 17 k-points) to 15 s (bands at 138 k-points) on 4 vCPUs (AMD EPYC), summing to 34 s.", "Together these used 6.2 vCPU-minutes."]}}